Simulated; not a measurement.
{"formula": "MnB4O7", "space_group": "Cmcm", "property": "effective masses", "method": {"name": "r²SCAN+U without spin–orbit coupling or phonons, as the bare bands' conductivity masses, averaged over each edge's carriers at 300 K", "program": "The DFT code and BoltzTraP2 26.3.1"}, "notes": ["A carrier's mass is the harmonic mean over directions.", "The distance to the next band is the least at one k-point, among the states within 0.1 eV of the edge.", "The masses are averaged over magnetic domains.", "The moments are held in their order, which a real crystal may have lost at 300 K. Another order, even of nearly the same energy, can halve or double a heavy mass.", "Values are capped at 50 mₑ. A heavier mass is only rough, and the interpolation's noise can make it far too light.", "These masses can depend strongly on the U, and with the same U two codes differed by a quarter in one of our tests. Real carriers in such a crystal may hop as small polarons, which are left out.", "The remaining notes are on the crystal's structure and ground state.", "A real form can lie above another if it is made at high pressure or temperature. DFT can also misrank two forms, as r²SCAN puts rutile above anatase, and hcp Co above bcc.", "In our tests on oxides of divalent Mn or Ni, the gap in r²SCAN with a U was mostly too narrow, by up to 1.8 eV.", "r²SCAN+U can choose the wrong magnetic order, or give one to a crystal that really has none."], "caution": "Some of these results are doubtful; see the notes after them.", "structure": {"cell": {"a": 10.888, "b": 6.65, "c": 5.191}, "sites": [["Mn", "4c", 0, 0.2223, 0.25], ["B", "8e", 0.293, 0, 0], ["B", "8g", 0.1194, 0.7966, 0.25], ["O", "4c", 0, 0.9015, 0.25], ["O", "8g", 0.2156, 0.9737, 0.25], ["O", "16h", 0.1331, 0.3222, 0.5234]], "relaxed_in": "r²SCAN+U (U = 1.7 eV on Mn)", "starting_structure": "a calculated one from the Materials Project"}, "values": {"electron_mass_mₑ": 45, "electron_masses_by_direction_mₑ": {"along c": 23, "along b": "over 50", "along a": "over 50"}, "electron_density_of_states_mass_mₑ": 21, "effective_density_of_conduction_states_at_300_K_per_cm3": 2.5e+21, "distance_to_the_next_conduction_band_of_its_spin_eV": 0.0, "hole_mass_mₑ": 34, "hole_masses_by_direction_mₑ": {"along a": 24, "along c": 33, "along b": "over 50"}, "hole_density_of_states_mass_mₑ": 17, "effective_density_of_valence_states_at_300_K_per_cm3": 1.7e+21, "distance_to_the_next_valence_band_of_its_spin_eV": 0.05}, "ground_state": {"method": "r²SCAN+U", "program": "dft", "energy_above_hull_meV_per_atom": 31, "magnetic_order": "antiferromagnetic"}, "notes_on_the_results": {"notes": ["Electrons: 22.6 mₑ along c, 66 along b and 150 along a, with a harmonic mean of 45.5. Their density-of-states mass, with all bands and valleys, is 21.5 mₑ. At the edge's own wavevector, the next band of its spin lies 0.08 eV higher. Among the states within 0.1 eV of the edge, that vertical distance falls to zero.", "Holes: 23.8 mₑ along a, 32.8 along c and 66 along b, with a harmonic mean of 34.3. Their density-of-states mass, with all bands and valleys, is 16.8 mₑ. At the edge's own wavevector, the next band of its spin lies 0.08 eV lower. Among the states within 0.1 eV of the edge, that vertical distance falls to about 0.05 eV.", "The magnetic cell is twice as large as the crystal's primitive cell. That folds the bands, so the next band can be the same one, brought from another wavevector.", "The remaining notes are on the crystal's structure and ground state.", "The crystal lies 31 meV per atom above another structure of this formula, one from the Materials Project in space group Pbca."], "on_the_method": {"known_error": "We have no test on magnets or on bands as narrow as its electrons' and holes', whose masses depend strongly on the functional and the U, and whose real carriers often hop as small polarons."}}, "run_times": {"this_property": ["r²SCAN+U single point with band energies, 4 runs (48 atoms, 96 k-points, spin-polarised): from 1.8 min (bands at 149 k-points) to 5.4 min (bands at 320 k-points) on 16 vCPUs, summing to 14 min.", "BoltzTraP2, band interpolation and Boltzmann transport (48 atoms, 20 bands, 161 irreducible k-points): 6 s on 4 vCPUs (AMD EPYC).", "Together these used 3.7 vCPU-hours."]}}